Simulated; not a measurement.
{"formula": "ZrGe2", "space_group": "Cmcm", "property": "core-level shift in X-ray photoemission", "of": {"line": "Ge 3d", "reference": "germanium, in space group 227"}, "method": {"name": "r²SCAN without spin–orbit coupling, with a core electron lifted to the Fermi level on one atom in a supercell of 54 atoms, and the valence electrons relaxed (ΔSCF). Our own script subtracts the reference crystal's result", "program": "VASP 6.6.1, with our DFT code and pydefect 0.10.1 for a charged supercell's images", "known_error": "In our tests on 43 lines of metals it missed the measured shifts by 0.3 eV on average, and Pd's and Pt's in intermetallics were about 0.6 too high."}, "notes": ["The reference is counted from its valence band's top, so the shift is higher than it would be from its Fermi level, by up to its gap. The reference's hole is corrected for its periodic images, and that is subtracted with it.", "The sites of Ge are numbered as the structure lists them, and a value without a site is the mean over its atoms.", "A positive shift is a higher binding energy than the reference's. The initial-state part is from the level's depth in the ground state, and the screening part is positive where the hole is screened less well than in the reference. Satellites, vibrations and surfaces are left out.", "The level's depth is from the crystal's own cell, and the screening part from two runs of the supercell with the same settings, with the hole and without. There the hole's atom is a species of its own, and the others may have softer PAW files.", "The reference was calculated at its measured structure."], "structure": {"cell": {"a": 3.815, "b": 15.235, "c": 3.77}, "sites": [["Zr", "4c", 0, 0.1062, 0.25], ["Ge", "4c", 0, 0.4425, 0.25], ["Ge", "4c", 0, 0.7496, 0.25]], "relaxed_in": "r²SCAN", "starting_structure": "a measured one from the Crystallography Open Database"}, "values": {"binding_energy_from_the_fermi_level_eV": 29.08, "binding_energy_shift_eV": -0.28, "initial_state_part_eV": 0.03, "screening_part_eV": -0.31, "binding_energy_from_the_fermi_level_by_site_eV": {"Ge1": 29.16, "Ge2": 29.0}, "binding_energy_shift_by_site_eV": {"Ge1": -0.2, "Ge2": -0.36}, "initial_state_part_by_site_eV": {"Ge1": 0.04, "Ge2": 0.01}, "screening_part_by_site_eV": {"Ge1": -0.24, "Ge2": -0.37}, "counted_from": "the Fermi level", "reference_counted_from": "the valence band's top"}, "ground_state": {"method": "r²SCAN", "program": "our DFT code", "energy_above_hull_meV_per_atom": 0, "magnetic_order": "none"}, "run_times": {"this_property": ["Our DFT code, r²SCAN DFPT permittivity and Born charges with their ground state (2 atoms, 9×9×9 k-mesh, 9×9×9 k-mesh for the density and further k-points of its own for the field's response): 6 s on 4 vCPUs (AMD EPYC).", "pydefect, image-charge correction: 3 s on 4 vCPUs (AMD EPYC).", "Its runs, timed or not, include those on its reference."]}}